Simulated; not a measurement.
{"formula": "Li3RuO4", "space_group": "P2/c", "property": "magnetic ground state among collinear orders", "method": {"name": "r²SCAN", "program": "dft", "known_error": "On insulators without a U in our tests, it told rightly whether a magnet has a net moment or is an antiferromagnet in 124 of 135, missed measured ordered moments by 0.4 μB on average, and gave an order to 9 of 22 that really have none. Its competing phases and elements may have used one too. Put on one zero, their energies agreed within 0.13 meV per atom in nine of ten, but about one magnetic run in fifty ended in another state."}, "notes": ["The moments are spins alone, and a site's is that within a sphere whose radius is about 0.4 of its atom's shortest bond. That holds only a third to three quarters of a 4d or 5d ion's spin.", "A label such as O1 counts that element's sites, in the structure's order."], "caution": "Some of these results are doubtful; see the notes after them.", "structure": {"cell": {"a": 5.085, "b": 5.857, "c": 5.077, "beta": 110.24}, "sites": [["Li", "2e", 0, 0.1051, 0.25], ["Li", "2e", 0, 0.6345, 0.25], ["Li", "2f", 0.5, 0.879, 0.25], ["Ru", "2f", 0.5, 0.3553, 0.25], ["O", "4g", 0.2574, 0.1377, 0.0198], ["O", "4g", 0.2748, 0.3893, 0.4939]], "relaxed_in": "r²SCAN", "starting_structure": "a measured one from the Crystallography Open Database"}, "values": {"magnetic_order": "antiferromagnetic", "kind_of_order_is_decided_in_this_method": true, "net_moment_μB_per_formula_unit": 0.0, "site_moments_μB": {"Ru": [1.44, -1.44], "O1": [0.23, -0.23], "O2": [0.06, -0.06]}, "list_of_orders": [{"order": "the ground state's order (spins opposed in all of the Ru–Ru pairs at 3.03 Å, none at 5.05 Å, all at 5.09 Å, none at 5.13 Å, all at 5.82 Å and none at 5.85 Å)", "energy_meV_per_magnetic_atom": -22}, {"order": "spins opposed in half of the Ru–Ru pairs at 3.03 Å, all at 5.05 Å, all at 5.09 Å, half at 5.13 Å, none at 5.82 Å and all at 5.85 Å", "energy_meV_per_magnetic_atom": -20}, {"order": "spins opposed in all of the Ru–Ru pairs at 3.03 Å, none at 5.05 Å, none at 5.09 Å, all at 5.13 Å, none at 5.82 Å and none at 5.85 Å", "energy_meV_per_magnetic_atom": -19.7}, {"order": "spins opposed in half of the Ru–Ru pairs at 3.03 Å, all at 5.05 Å, none at 5.09 Å, half at 5.13 Å, all at 5.82 Å and all at 5.85 Å", "energy_meV_per_magnetic_atom": -19.6}, {"order": "parallel spins", "energy_meV_per_magnetic_atom": 0}]}, "measured": ["The measured magnetic order is antiferromagnetic, at 10 K, by neutron diffraction, on a powder (Manuel et al., Physical Review B, 2011).", "A real order can be non-collinear, or repeat over a longer distance than any of the few arrangements that are calculated."], "ground_state": {"method": "r²SCAN", "program": "dft", "energy_above_hull_meV_per_atom": 0}, "notes_on_the_results": {"notes": ["By their coarse meshes of k-points, the list's energies can be several meV off.", "Spins are opposed in all of the Ru–Ru pairs at 3.05 Å. The spins form alternating (1 0 −2) layers, 2.5 Å apart.", "This is the lowest state found from 13 collinear starts. The list's distances and energies, per Ru, are from rougher runs with fewer k-points, on the structure relaxed from parallel spins. With the two compared states relaxed and with the full k-points, this state lies 28 meV per Ru below parallel spins. The list leaves out further states, from −19.2 up.", "Without a U, the gap in r²SCAN of a compound with moments on an open d shell can be several times too narrow.", "The ground state leaves out spin–orbit coupling, which is strong on Ru, and can change or remove the moments, and with them the order and any gap."]}}